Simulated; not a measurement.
{"formula": "HgSO4", "space_group": "Pmn2_1", "property": "relaxed structure and ground state", "method": {"name": "RPBE", "program": "dft", "in_general": "The crystal is relaxed with density functional theory in a plane-wave PAW code, using RPBE, a GGA functional, with spin. DFT starts from a learned potential's guess (PET-MAD or PET-OMat) where that lies near the starting structure, and from the starting structure too where the guess goes far. A few collinear magnetic orders are tried wherever a moment survives, and the relaxation keeps the starting symmetry unless such an order lowers it. All this is at 0 K, for perfectly ordered crystals, without zero-point energy, spin–orbit coupling, a Hubbard U or long-range dispersion forces."}, "structure": {"cell": {"a": 6.416, "b": 6.02, "c": 5.684}, "sites": [["Hg", "2a", 0, 0.2551, 0], ["S", "2a", 0, 0.6648, 0.5472], ["O", "2a", 0, 0.4468, 0.431], ["O", "2a", 0, 0.6507, 0.8062], ["O", "4b", 0.1814, 0.8145, 0.4601]], "relaxed_in": "RPBE", "starting_structure": "a measured one from the Crystallography Open Database", "before_relaxation": {"space_group": "Pmn2_1", "cell": {"a": 6.572, "b": 4.778, "c": 4.812}, "sites": [["Hg", "2a", 0, 0.1724, 0], ["S", "2a", 0, 0.6745, 0.4944], ["O", "2a", 0, 0.3709, 0.432], ["O", "2a", 0, 0.7124, 0.7893], ["O", "4b", 0.1791, 0.8104, 0.3561]]}}, "values": {"volume_Å3_per_atom": 18.29, "density_g_per_cm3": 4.49, "formation_energy_eV_per_atom": -0.818, "band_gap_eV": 1.93, "least_direct_gap_eV": 1.93, "magnetic_order": "none"}, "measured": ["The calculation began from the structure of COD 8103528 (Zeitschrift für Kristallographie 153, 121, 1980)."], "notes_on_the_results": {"notes": ["Relaxed HgSO₄: space group Pmn2_1, 12 atoms in the primitive cell, 18.29 Å³ per atom, 4.49 g/cm³", "Neighbours: Hg has 4 O (2 at 2.10, 1 at 2.62 and 1 at 2.71 Å, the nearest two 154° apart) [HgO₄, with angles of 90, 98, 101 and 154°]. S has 4 O (2 at 1.47 and 2 at 1.55 Å). O1 has 1 S at 1.47 Å and 1 Hg at 2.71 Å (S–O–Hg 142°). O2 has 1 S at 1.47 Å and 1 Hg at 2.62 Å (S–O–Hg 118°). O3 has 1 S at 1.55 Å and 1 Hg at 2.10 Å (S–O–Hg 125°).", "The strongest bonds, judged by their lengths, form chains, and the shortest contact between those is Hg–O at 2.62 Å.", "DFT ends in this structure from a learned potential's guess, which lay near the starting structure.", "Formation energy: −0.818 eV per atom, from fcc Hg (space group Fm-3m, not its usual form), orthorhombic S₈ (space group Fddd) and O₂ molecules.", "Magnetism: no moments survive from a start with parallel spins.", "Band gap (RPBE): 1.93 eV, direct, at Γ."]}, "run_times": {"this_calculation": ["RPBE single point (12 atoms, 72 k-points, spin-polarised): 13 s on 4 vCPUs (Intel Xeon).", "RPBE relaxation, 2 runs (12 atoms): 10 s (48 k-points, 3 steps) and 28 s (72 k-points, 17 steps) on 4 vCPUs.", "RPBE relaxation (12 atoms, 180 k-points, 2 steps): 6 s on 16 vCPUs (AMD EPYC).", "RPBE single point with band energies, 2 runs (12 atoms, 48 k-points): 7 s (bands at 4 k-points) and 14 s (bands at 72 k-points) on 4 vCPUs (AMD EPYC).", "Together these used 6.4 vCPU-minutes."]}}